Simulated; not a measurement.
{"formula": "GaTeF", "space_group": "Pm", "property": "electric field gradients and quadrupole couplings", "method": {"name": "r²SCAN+rVV10", "program": "dft", "known_error": "In our tests on 74 crystals, 83 quadrupole couplings of various elements lay typically 10% from the measured ones, and within 25% four times in five, though small ones can be far off."}, "notes": ["The gradients are for atoms at rest. Vzz is the tensor's principal value of largest size. A coupling is the size of eQVzz/h, for the isotope's tabulated quadrupole moment Q (Stone, IAEA, INDC(NDS)-0833, 2021). A site's number counts its element's sites in the structure's order.", "Spin–orbit coupling is left out, which can move the gradients at and beside Te. In our tests it moved some heavy elements' by next to nothing, and Bi's in Bi₂Se₃ by over half.", "The remaining notes are on the crystal's structure and ground state.", "The gap in r²SCAN+rVV10 is typically 20 to 30% too narrow, by our tests.", "With spin–orbit coupling a gap in r²SCAN+rVV10 is usually too narrow, so it needn't be nearer the real one than the gap without."], "caution": "Some of these results are doubtful; see the notes after them.", "values": {"sites": {"Ga1": {"Vzz_1e21_V_per_m2": 2.77, "asymmetry": 0.79, "Vzz_axis": "along b", "isotope": "69Ga", "quadrupole_coupling_size_MHz": 11.5, "highest_NQR_line_MHz": 6.3}, "Ga2": {"Vzz_1e21_V_per_m2": -2.87, "asymmetry": 0.82, "Vzz_axis": "at 15° to its shortest bond (to F)", "isotope": "69Ga", "quadrupole_coupling_size_MHz": 11.9, "highest_NQR_line_MHz": 6.55}, "Te1": {"Vzz_1e21_V_per_m2": -23.2, "asymmetry": 0.26}, "Te2": {"Vzz_1e21_V_per_m2": -22.8, "asymmetry": 0.15}, "F1": {"Vzz_1e21_V_per_m2": 11.6, "asymmetry": 0.07}, "F2": {"Vzz_1e21_V_per_m2": 11.8, "asymmetry": 0.06}}}, "structure": {"cell": {"a": 5.238, "b": 4.129, "c": 6.545, "beta": 105.33}, "sites": [["Ga", "1a", 0, 0, 0], ["Ga", "1b", 0.1374, 0.5, 0.5249], ["Te", "1a", 0.8468, 0, 0.3501], ["Te", "1b", 0.2873, 0.5, 0.9383], ["F", "1a", 0.6996, 0, 0.7894], ["F", "1b", 0.4294, 0.5, 0.433]], "relaxed_in": "r²SCAN+rVV10", "starting_structure": "a calculated one from the Alexandria database"}, "ground_state": {"method": "r²SCAN+rVV10", "program": "dft", "energy_above_hull_meV_per_atom": 112, "magnetic_order": "none"}, "notes_on_the_results": {"notes": ["By Löwdin's projections, Ga1's p orbital along the axis of Vzz holds 0.59 electrons, and the two across it 0.52 each on average; Ga2's p orbital along the axis of Vzz holds 0.42 electrons, and the two across it 0.59 each on average. These counts move charge from anions to cations, so they compare only between sites with like neighbours, and to about 0.03 electron. In our tests an imbalance of under 0.2 electron followed the gradient poorly.", "Where the asymmetry is near 1, Vzz's sign and axis say little.", "The remaining notes are on the crystal's structure and ground state.", "The crystal's relaxation moved far from the starting structure."]}, "run_times": {"this_property": ["r²SCAN+rVV10 single point with electric field gradients (6 atoms, 280 k-points): 21 s on 4 vCPUs (AMD EPYC).", "r²SCAN+rVV10 single point (6 atoms, 280 k-points): 26 s on 4 vCPUs (AMD EPYC).", "Together these used 3.1 vCPU-minutes."]}}